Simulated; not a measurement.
{"formula": "Bi2ZnFeO6", "space_group": "R3", "property": "spontaneous polarisation and its reversal", "method": {"name": "r²SCAN+U (U = 2.5 eV on Fe), with a search for a non-polar structure from which the Berry phase could be followed, at 0 K", "program": "The DFT code, with our own scripts for that search", "known_error": "The error of these figures isn't known, since our tests against measurement counted no such run."}, "notes": ["References were sought only in the cell of the crystal's magnetic order. An antipolar order that needs a larger cell wasn't tried, and could lie far lower, even below the crystal.", "The values leave out spin–orbit coupling.", "The remaining notes are on the crystal's structure and ground state.", "In our tests on oxides, the gap in r²SCAN with a U missed measured ones by 0.5 eV on average, and was about as often too wide as too narrow.", "r²SCAN+U can choose the wrong magnetic order, or give one to a crystal that really has none."], "caution": "Some of these results are doubtful; see the notes after them.", "values": {"spontaneous_polarisation_μC_per_cm2": null, "switching_barrier_upper_bound_meV_per_atom": null, "polar_well_depth_upper_bound_meV_per_atom": null, "ideal_switching_field_upper_bound_MV_per_cm": null}, "structure": {"cell": {"a": 5.564, "c": 14.193}, "sites": [["Bi", "3a", 0, 0, 0], ["Bi", "3a", 0, 0, 0.4926], ["Zn", "3a", 0, 0, 0.2193], ["Fe", "3a", 0, 0, 0.7141], ["O", "9b", 0.0723, 0.7097, 0.2794], ["O", "9b", 0.0902, 0.3484, 0.7766]], "relaxed_in": "r²SCAN+U (U = 2.5 eV on Fe)", "starting_structure": "a calculated one from the Alexandria database"}, "ground_state": {"method": "r²SCAN+U", "program": "dft", "energy_above_hull_meV_per_atom": 88, "magnetic_order": "antiferromagnetic", "kind_of_order_is_decided_in_this_method": false}, "notes_on_the_results": {"notes": ["Those differ slightly, which adds to the error of any difference between the runs, and can by itself fail a check.", "No polarisation or barrier is given. The reference is a non-polar structure halfway to the reversed crystal, but a point on the way to it came out with no gap, or one under 0.15 eV, which in a magnet may be a failing of the calculation. Each atom is taken straight to a nearby place of its kind in the reversed copy, so routes on which a group turns far, and most on which layers slide, aren't tried.", "Relaxed with its symmetry held, the reference has space group P-1, and came out 25.8 meV per atom above the crystal.", "With its own axes and origin, it has a = 5.462 Å, b = 5.498 Å, c = 5.54 Å, alpha = 60.37°, beta = 89.7° and gamma = 61.15°, with Bi at 2i (0.2131, 0.5358, 0.7139), Zn at 1a (0, 0, 0), Fe at 1f (0.5, 0, 0.5), O at 2i (0.1872, 0.5066, 0.3131), O at 2i (0.1922, 0.0041, 0.3184) and O at 2i (0.3634, 0.9115, 0.8178).", "This reference did relax, but we give no depth for the polar well where a calculation on its route failed or is in doubt.", "With a U this crystal's electrons have several states, which weren't searched again in the reference. That could therefore lie lower, so its energy, the well's depth and the field aren't given as values. Where a reference slides back into the crystal, it is relaxed again from a symmetric filling of the orbitals, which can leave it tens of meV per atom too high.", "The remaining notes are on the crystal's structure and ground state.", "The magnetic order is undecided, since the states that were compared may fill their orbitals differently.", "In its magnetic order, a distortion strains the crystal by up to 0.5% and shifts atoms by up to 0.02 Å, which is averaged out in the structure that is given."]}, "run_times": {"this_property": ["r²SCAN+U relaxation (20 atoms, 90 k-points, spin-polarised, 13 steps): 45 s on 16 vCPUs (AMD EPYC).", "r²SCAN+U single point (20 atoms, 168 k-points, spin-polarised): 33 s on 16 vCPUs (AMD EPYC).", "r²SCAN+U single point with band energies, 2 runs (20 atoms, 168 k-points, spin-polarised): 33 s (bands at 30 k-points) and 60 s (bands at 286 k-points) on 16 vCPUs (AMD EPYC).", "r²SCAN+U single point with Berry-phase polarisation, 4 runs (20 atoms, 75 k-points, spin-polarised): 95 s to 2.5 min each on 16 vCPUs (AMD EPYC), summing to 8.0 min.", "r²SCAN+U single point with Berry-phase polarisation (20 atoms, 75 k-points, spin-polarised): 27 s on 16 vCPUs (AMD EPYC).", "r²SCAN+U single point with Berry-phase polarisation, stopped by an error, 2 runs (20 atoms, 75 k-points, spin-polarised): 66 s to 1.7 min each on 16 vCPUs (AMD EPYC).", "Together these used 3.8 vCPU-hours."]}}